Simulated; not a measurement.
{"formula": "HfZr4N6", "space_group": "Cmcm", "property": "plasma frequency and Fermi velocity", "method": {"name": "r²SCAN", "program": "The DFT code and BoltzTraP2 26.3.1", "known_error": "In our tests on 28 metals, its plasma frequencies missed the measured ones by 13% in the median and were mostly too high, most of all in the magnets Fe and FeSn, at 1.7 and 2.6 times the measured."}, "notes": ["BoltzTraP2 interpolated the bands from 170 irreducible k-points. The sums over the Fermi surface are at 300 K, without spin–orbit coupling. The plasma frequency is Drude's, unscreened. All electrons are taken to have one mean free path λ, which isn't calculated. Correlations that make electrons heavier are left out."], "values": {"plasma_frequency_eV": 3.38, "rms_fermi_velocity_1e5_m_per_s": 4.7, "resistivity_times_mean_free_path_1e-16_ohm_m2": 22.2, "lowest_plasma_frequency_eV": 2.18, "highest_plasma_frequency_eV": 4.63, "resistivity_times_mean_free_path_along_best_axis_1e-16_ohm_m2": 12.9, "resistivity_times_mean_free_path_along_worst_axis_1e-16_ohm_m2": 48.0}, "structure": {"cell": {"a": 3.134, "b": 10.629, "c": 16.109}, "sites": [["Hf", "4c", 0, 0.1452, 0.25], ["Zr", "8f", 0, 0.1037, 0.6386], ["Zr", "8f", 0, 0.3654, 0.5471], ["N", "4a", 0, 0, 0], ["N", "4c", 0, 0.7897, 0.25], ["N", "8f", 0, 0.2711, 0.0855], ["N", "8f", 0, 0.4573, 0.6677]], "relaxed_in": "r²SCAN", "starting_structure": "a calculated one from the Alexandria database"}, "ground_state": {"method": "r²SCAN", "program": "dft", "energy_above_hull_meV_per_atom": 39, "magnetic_order": "none"}, "notes_on_the_results": {"notes": ["The plasma frequency is 4.63 eV along a, 2.84 along b and 2.18 along c, with a root mean square of 3.38. On their own k-mesh, these sums have 0.24 states per eV and atom at the Fermi level.", "The resistivity times λ is 12.9 × 10⁻¹⁶ Ω m² along a, 26.8 along b and 48.0 along c, with a harmonic mean of 22.2."]}, "run_times": {"this_property": ["r²SCAN single point with band energies (22 atoms, 216 k-points, bands at 72 k-points): 1.9 min on 4 vCPUs (Intel Xeon).", "r²SCAN single point with band energies, 2 runs (22 atoms, 216 k-points): 29 s (bands at 320 k-points) and 36 s (bands at 170 k-points) on 16 vCPUs.", "BoltzTraP2, band interpolation and Boltzmann transport, 2 runs (22 atoms, 6 bands): 3 s (72 irreducible k-points) and 4 s (170 irreducible k-points) on 4 vCPUs (AMD EPYC).", "Together these used 26 vCPU-minutes."]}}